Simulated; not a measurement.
{"material": "amorphous SiO₂/largely crystalline HfO₂ with an oxide layer of 75% Al and 25% Y", "family": "dipole layers between amorphous silica and largely crystalline hafnia", "design": {"dopant": "Al", "codopant": "Y", "share": 25}, "added_cations_1e14_per_cm2": {"Al": 5.44, "Y": 1.81}, "method": "Learned potentials made this structure. NEP89 quenched the two films, and PET-MAD relaxed them, and then, with every mass set to 25 u, melted the middle of the stack at 5000 K, held it at 3200 K for 4.5 ps, cooled it to 1400 K in 9 ps and then to 100 K, and relaxed it. r²SCAN at 500 eV (PAW, Γ point, dipole correction) then relaxed it for up to 12 steps, towards 0.12 eV/Å. Atoms tagged 0 stayed where the potentials put them, and those tagged 2 moved as one body. The undoped stacks' and crystalline oxides' values were calculated beforehand in the DFT code, with the same PAW files. A threshold shift is the vacuum step of a blank, which is the same stack with a layer of HfO₂, less this stack's.", "check_against_measurements": "This method missed its check: for six elements, differences between mean shifts were 0.32 V off, where 0.25 was allowed and predicting no change gives 0.44. That supports a large change's direction, and not its size. The other quantities are unchecked. Measured with Al alone, in other stacks: +40 mV for each 10¹⁴/cm² (Suarez-Segovia et al., IEEE Electron Device Letters), and +0.12 V for 0.56 nm of its oxide (Zheng et al., IEEE Transactions on Electron Devices, 2022). Measured with Y alone, in other stacks: −0.14 V for 0.1 nm of its oxide, and −0.22 V for 0.7 nm (Zheng et al., IEEE Transactions on Electron Devices, 2022).", "limits": "There is no silicon channel, gate metal or fixed charge, and the layer was put at the interface by hand. The potentials have no explicit long-range electrostatics. PET-MAD's energies favour large dipoles more than r²SCAN's do, so it probably exaggerates differences between layers. The slab's free faces can set its gap. The melt's height is fixed by an assumed volume for each oxide, which the added thickness mostly repeats.", "note": "This is one small glass. Its step scatters from glass to glass by 0.6 to 1.2 V, depending on the layer, so only the mean of many is a prediction. A state's shares are as the DFT code divides it among the atoms, and another division would give other shares.", "zero_of_the_shifts": "The blank only adds HfO₂ to HfO₂, which should shift nothing, yet its vacuum step lies 0.26 ± 0.05 V from that of the stack with no layer, for an unknown cause. So the zero of these shifts is unsure by about that much, and those from the blank were mostly more negative than the measured ones. This layer's mean shift is negative from the blank and positive from the stack with no layer, so the calculation doesn't show which way it moves a threshold.", "threshold_shift_of_all_cells_V": {"mean": -0.074, "standard_error": 0.081, "cells": 128, "mean_from_the_stack_with_no_layer": 0.19}, "r2SCAN": {"vacuum_step_hafnia_less_silica_eV": -0.736, "slab_gap_eV": 3.704, "highest_filled_state_shares": {"O": 0.95, "Si": 0.0, "Hf": 0.05, "Al": 0.0, "Y": 0.0}, "lowest_empty_state_shares": {"O": 0.5, "Si": 0.0, "Hf": 0.5, "Al": 0.0, "Y": 0.0}, "threshold_shift_V": -0.939, "largest_force_left_eV_per_angstrom": 0.255, "dopants": {"Al": {"effective_coordination_number": 3.98, "oxygen_bond_angstrom": 1.782, "share_of_its_oxygens_on_Si": 0.38, "share_of_its_oxygens_on_Hf": 0.62}, "Y": {"effective_coordination_number": 5.17, "oxygen_bond_angstrom": 2.241, "share_of_its_oxygens_on_Si": 0.42, "share_of_its_oxygens_on_Hf": 0.67}}, "Si_O_Si_bridges": 43, "oxygens_on_one_Si": 10, "O_O_bonds": 0}, "structure_from_the_learned_potentials": {"cell_angstrom": [10.5, 10.5, 29.0], "elements": "O O O Si O O O Si Si Si O O O O Si O O O O O O O O O O Si Si O O O Si Si O Si O O Si O O O Si Si Si O Si O O Si O O O O O O O O Si O Si O O Si Si O Si O Si Si O Si O O O Hf O O Hf O O Hf O O O Hf O O Hf Hf Hf O O Hf Hf O O O Hf Hf O O O O O O O Hf O Hf Hf Hf O O O O O O O Hf O O Hf O O Hf O Hf O O O Hf Hf O Hf O O O O O O O O Hf Hf O Al O O O O Al O O Al Al O Al Al Y O O O O Y O", "tags": "10011101101011011000001010011010111000100000101001110010001011000011011122122111111212222111221121222212211112121222111122112111111121211222212111111111111111111111", "positions_angstrom": [[9.676, 7.713, 13.74], [8.244, 7.063, 5.275], [1.873, 1.411, 7.094], [0.636, 2.916, 12.518], [3.268, 5.418, 12.648], [7.013, 9.926, 9.914], [1.326, 9.439, 7.363], [6.868, 5.852, 11.013], [9.936, 2.644, 9.764], [7.905, 9.722, 8.571], [6.914, 1.528, 11.777], [9.821, 8.393, 6.553], [7.586, 7.062, 11.77], [10.137, 1.613, 12.929], [4.308, 3.884, 6.484], [0.528, 10.136, 11.508], [5.861, 3.038, 10.025], [9.495, 9.501, 8.9], [7.973, 9.884, 5.36], [5.726, 4.216, 5.76], [7.394, 2.097, 5.628], [3.8, 10.243, 7.589], [7.582, 9.293, 16.825], [7.485, 3.846, 7.677], [7.385, 5.853, 9.466], [7.238, 3.66, 6.064], [0.405, 1.994, 6.844], [0.596, 2.974, 10.859], [7.146, 4.393, 11.744], [1.698, 5.361, 7.83], [4.393, 9.209, 13.002], [2.68, 9.256, 8.211], [3.554, 3.998, 10.568], [1.818, 9.155, 11.335], [9.202, 1.356, 10.485], [7.784, 0.582, 7.69], [1.443, 4.853, 6.3], [3.001, 4.612, 5.789], [2.577, 6.273, 10.198], [8.394, 4.509, 5.285], [8.338, 4.94, 8.535], [3.43, 1.327, 7.484], [1.965, 6.646, 8.77], [0.536, 7.417, 8.826], [6.921, 10.461, 11.442], [4.382, 4.26, 8.087], [9.211, 4.077, 9.592], [0.031, 8.687, 7.956], [7.431, 8.528, 7.532], [2.306, 9.456, 9.79], [3.127, 9.676, 12.165], [4.456, 7.7, 13.562], [0.649, 3.451, 6.207], [0.347, 5.81, 5.496], [8.422, 9.96, 12.129], [4.195, 2.248, 6.396], [9.213, 5.822, 5.812], [9.158, 5.789, 7.438], [6.259, 3.019, 11.61], [9.852, 1.128, 5.964], [0.271, 8.066, 16.979], [9.75, 0.52, 11.777], [8.248, 0.815, 6.136], [3.086, 7.684, 8.151], [8.273, 8.459, 6.117], [10.147, 2.132, 8.239], [3.707, 5.543, 11.055], [4.415, 3.302, 9.388], [3.798, 1.894, 8.956], [3.108, 0.146, 15.362], [1.401, 7.739, 11.923], [5.223, 6.076, 10.944], [9.249, 1.061, 21.449], [5.325, 9.898, 22.15], [5.292, 2.572, 19.771], [4.052, 2.755, 23.347], [5.524, 6.218, 21.837], [5.545, 9.48, 20.112], [9.582, 8.01, 21.106], [1.463, 6.29, 16.899], [4.824, 6.247, 19.778], [7.735, 4.179, 15.403], [9.511, 10.009, 15.419], [2.945, 7.781, 23.094], [0.116, 4.229, 13.303], [1.157, 4.431, 21.654], [5.418, 2.685, 21.807], [7.879, 1.018, 22.985], [0.487, 6.427, 21.637], [0.894, 0.783, 17.199], [0.026, 10.151, 19.36], [9.04, 7.909, 15.74], [2.705, 4.434, 22.957], [3.506, 9.736, 23.542], [8.948, 3.891, 21.101], [8.216, 0.826, 18.114], [0.086, 2.629, 21.914], [3.901, 1.135, 19.357], [6.124, 8.166, 22.639], [6.973, 6.006, 23.334], [3.911, 4.338, 21.311], [6.439, 4.404, 21.43], [10.183, 6.006, 15.713], [8.839, 9.539, 22.947], [1.25, 8.376, 22.184], [9.575, 4.016, 16.047], [2.323, 7.521, 18.398], [3.028, 3.485, 16.568], [6.703, 9.923, 18.525], [8.1, 7.64, 22.509], [2.929, 9.609, 16.569], [9.248, 2.688, 23.467], [9.212, 3.75, 17.993], [1.574, 2.764, 23.519], [1.675, 6.189, 23.398], [1.229, 0.772, 21.979], [7.72, 6.71, 16.685], [10.04, 1.717, 18.45], [5.173, 6.262, 15.551], [7.446, 6.647, 20.768], [10.336, 9.868, 21.386], [3.978, 7.808, 21.436], [3.061, 2.637, 18.478], [4.635, 4.374, 19.104], [6.262, 0.075, 23.725], [6.517, 5.154, 16.533], [6.758, 1.109, 15.596], [0.482, 2.413, 19.912], [2.918, 9.862, 19.349], [4.084, 8.047, 19.314], [8.455, 5.167, 19.655], [10.247, 5.934, 19.717], [8.011, 4.332, 22.832], [6.615, 4.858, 18.553], [6.542, 0.957, 21.42], [3.293, 5.165, 17.654], [5.07, 3.067, 12.664], [6.772, 2.77, 23.315], [9.403, 6.064, 22.845], [3.928, 0.959, 21.471], [4.13, 6.046, 23.356], [1.396, 9.413, 18.018], [2.804, 1.154, 23.118], [5.303, 0.692, 17.91], [0.272, 0.704, 15.479], [5.77, 9.64, 12.216], [1.161, 4.156, 16.538], [5.403, 8.401, 17.868], [2.302, 6.639, 15.133], [3.859, 6.134, 14.362], [3.596, 4.289, 14.775], [4.354, 10.045, 14.437], [3.527, 3.597, 13.158], [8.219, 8.182, 12.909], [3.778, 1.588, 15.841], [5.475, 1.774, 16.463], [8.224, 0.482, 16.237], [5.715, 8.394, 15.686], [1.734, 0.458, 14.611], [5.19, 3.448, 16.963], [9.587, 1.965, 15.938], [7.374, 8.358, 14.398], [0.77, 6.34, 13.44], [2.16, 2.622, 12.897]]}, "structure_after_r2SCAN": {"cell_angstrom": [10.5, 10.5, 29.0], "elements": "O O O Si O O O Si Si Si O O O O Si O O O O O O O O O O Si Si O O O Si Si O Si O O Si O O O Si Si Si O Si O O Si O O O O O O O O Si O Si O O Si Si O Si O Si Si O Si O O O Hf O O Hf O O Hf O O O Hf O O Hf Hf Hf O O Hf Hf O O O Hf Hf O O O O O O O Hf O Hf Hf Hf O O O O O O O Hf O O Hf O O Hf O Hf O O O Hf Hf O Hf O O O O O O O O Hf Hf O Al O O O O Al O O Al Al O Al Al Y O O O O Y O", "tags": "10011101101011011000001010011010111000100000101001110010001011000011011122122111111212222111221121222212211112121222111122112111111121211222212111111111111111111111", "positions_angstrom": [[9.865, 7.853, 13.63], [8.244, 7.063, 5.275], [1.873, 1.411, 7.094], [0.697, 3.07, 12.554], [3.316, 5.549, 12.621], [7.072, 9.974, 9.921], [1.326, 9.439, 7.363], [6.885, 5.906, 10.982], [10.0, 2.693, 9.772], [7.905, 9.722, 8.571], [7.004, 1.591, 11.766], [9.821, 8.393, 6.553], [7.644, 7.105, 11.714], [10.291, 1.696, 12.959], [4.308, 3.884, 6.484], [0.68, 10.246, 11.546], [5.875, 3.034, 10.014], [9.495, 9.501, 8.9], [7.973, 9.884, 5.36], [5.726, 4.216, 5.76], [7.394, 2.097, 5.628], [3.8, 10.243, 7.589], [7.8, 9.627, 16.5], [7.485, 3.846, 7.677], [7.395, 5.879, 9.433], [7.238, 3.66, 6.064], [0.405, 1.994, 6.844], [0.619, 3.124, 10.902], [7.164, 4.446, 11.701], [1.698, 5.361, 7.83], [4.542, 9.354, 12.902], [2.68, 9.256, 8.211], [3.592, 4.042, 10.567], [1.982, 9.298, 11.34], [9.321, 1.404, 10.526], [7.784, 0.582, 7.69], [1.443, 4.853, 6.3], [3.001, 4.612, 5.789], [2.56, 6.277, 10.192], [8.394, 4.509, 5.285], [8.338, 4.94, 8.535], [3.43, 1.327, 7.484], [1.965, 6.646, 8.77], [0.536, 7.417, 8.826], [7.07, 10.527, 11.44], [4.382, 4.26, 8.087], [9.227, 4.092, 9.582], [0.031, 8.687, 7.956], [7.431, 8.528, 7.532], [2.312, 9.525, 9.756], [3.361, 9.886, 11.987], [4.506, 7.894, 13.565], [0.649, 3.451, 6.207], [0.347, 5.81, 5.496], [8.558, 10.03, 12.124], [4.195, 2.248, 6.396], [9.213, 5.822, 5.812], [9.158, 5.789, 7.438], [6.291, 3.06, 11.599], [9.852, 1.128, 5.964], [0.493, 8.39, 16.844], [9.88, 0.582, 11.817], [8.248, 0.815, 6.136], [3.086, 7.684, 8.151], [8.273, 8.459, 6.117], [10.147, 2.132, 8.239], [3.729, 5.599, 11.042], [4.422, 3.306, 9.396], [3.798, 1.894, 8.956], [3.401, 0.464, 15.157], [1.677, 7.894, 11.982], [5.246, 6.14, 10.889], [9.65, 1.434, 21.127], [5.727, 10.27, 21.828], [5.58, 2.894, 19.47], [4.453, 3.128, 23.025], [5.926, 6.591, 21.515], [5.773, 9.983, 19.77], [10.032, 8.306, 20.752], [1.451, 6.455, 17.163], [5.205, 6.613, 19.47], [7.933, 4.607, 15.123], [9.725, 10.241, 15.118], [3.346, 8.153, 22.772], [0.101, 4.317, 13.435], [1.558, 4.804, 21.332], [5.82, 3.058, 21.485], [8.28, 1.391, 22.663], [0.889, 6.8, 21.315], [1.16, 1.041, 16.844], [0.37, 10.491, 19.086], [9.275, 8.152, 15.66], [3.106, 4.807, 22.634], [3.907, 10.108, 23.22], [9.395, 4.464, 20.741], [8.587, 1.12, 17.796], [0.488, 3.002, 21.592], [4.342, 1.312, 19.061], [6.526, 8.539, 22.317], [7.375, 6.378, 23.012], [4.313, 4.711, 20.989], [6.841, 4.776, 21.108], [10.391, 6.251, 15.618], [9.24, 9.912, 22.625], [1.652, 8.748, 21.862], [9.798, 4.276, 15.59], [2.624, 7.833, 18.199], [3.174, 3.724, 16.506], [7.091, 10.27, 18.256], [8.501, 8.012, 22.186], [3.365, 9.939, 16.397], [9.649, 3.061, 23.145], [9.406, 4.029, 17.659], [1.975, 3.137, 23.197], [2.077, 6.562, 23.076], [1.63, 1.145, 21.657], [8.219, 6.9, 16.962], [10.365, 2.147, 18.067], [5.376, 6.638, 15.642], [7.849, 7.048, 20.432], [10.738, 10.241, 21.064], [4.38, 8.181, 21.114], [3.259, 2.583, 18.152], [4.969, 4.722, 18.892], [6.664, 0.448, 23.403], [6.844, 5.531, 16.408], [7.062, 1.535, 15.281], [0.769, 2.814, 19.575], [3.186, 10.147, 19.139], [4.385, 8.388, 19.032], [8.83, 5.59, 19.147], [10.782, 6.267, 18.904], [8.412, 4.704, 22.51], [6.959, 5.093, 18.382], [6.944, 1.33, 21.098], [3.363, 5.308, 17.712], [5.114, 3.108, 12.657], [7.174, 3.143, 22.993], [9.805, 6.437, 22.522], [4.33, 1.332, 21.149], [4.531, 6.419, 23.034], [1.697, 9.744, 17.749], [3.206, 1.527, 22.796], [5.713, 1.003, 17.545], [0.513, 0.918, 15.138], [5.981, 9.622, 12.186], [1.29, 4.262, 16.42], [5.793, 8.704, 17.687], [2.434, 6.799, 15.236], [3.994, 6.396, 14.535], [3.866, 4.573, 14.755], [4.621, 10.34, 14.216], [3.651, 3.806, 13.201], [8.342, 8.168, 12.87], [4.049, 1.936, 15.533], [5.763, 2.179, 16.158], [8.493, 0.815, 15.915], [5.82, 8.807, 15.554], [2.019, 0.565, 14.37], [5.443, 3.814, 16.794], [9.849, 2.219, 15.617], [7.521, 8.243, 14.377], [1.042, 6.535, 13.533], [2.217, 2.9, 12.982]]}, "run_times": ["melt and quench of 2 cells with the learned potential PET-MAD, 64 runs (164 atoms): 2,008 to 5,995 s each on 4 vCPUs (AMD EPYC, Intel Xeon).", "r²SCAN relaxation, 128 runs (164 atoms): 88 to 833 s each on 16 vCPUs (AMD EPYC, Intel Xeon).", "HSE06 single point, 4 runs (164 atoms): 411 to 614 s each on 16 vCPUs (AMD EPYC)."]}